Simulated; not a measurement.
{"formula": "RuRh6Ga", "space_group": "P4/mmm", "property": "Bader charges", "method": {"name": "r²SCAN, with Bader's analysis of the density", "program": "our DFT code", "known_error": "In our tests on over 100 crystals, our DFT code's and VASP's mean charges of an element differed by 0.01 e in the median, and by about 0.3 e at most, in perchlorates, where our DFT code's match a calculation with all the electrons."}, "notes": ["Sites are numbered by element in the order of the structure's list, and are given only where an element's atoms differ by 0.05 e or more.", "A Bader charge is not an oxidation state: in a salt it's usually smaller, and in an alloy it also counts how the atoms share the space.", "Our own script averages the atoms' charges, and gives any maximum of the density on a bond between two like atoms of a non-metal or metalloid to those atoms.", "Electrons between the atoms, as in an electride, count as an atom's unless the density has a maximum there."], "values": {"mean_charges_e": {"Ru": 0.27, "Rh": -0.15, "Ga": 0.66}, "charges_of_unlike_sites_e": {"Rh1": -0.07, "Rh2": -0.25, "Rh3": -0.15}, "mean_basin_volumes_Å3": {"Ru": 13.3, "Rh": 14.2, "Ga": 11.0}}, "structure": {"cell": {"a": 3.795, "c": 7.615}, "sites": [["Ru", "1a", 0, 0, 0], ["Rh", "1c", 0.5, 0.5, 0], ["Rh", "1d", 0.5, 0.5, 0.5], ["Rh", "4i", 0, 0.5, 0.2451], ["Ga", "1b", 0, 0, 0.5]], "relaxed_in": "r²SCAN", "starting_structure": "a calculated one from the Alexandria database"}, "ground_state": {"method": "r²SCAN", "program": "our DFT code", "energy_above_hull_meV_per_atom": 9, "magnetic_order": "none"}, "run_times": {"this_property": ["Our DFT code, r²SCAN single point with Bader charges (8 atoms, 810 k-points): 24 s on 4 vCPUs (AMD EPYC)."]}}